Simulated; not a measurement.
{"formula": "ZnPtF5", "space_group": "C2/c", "property": "effective masses", "method": {"name": "r²SCAN without spin–orbit coupling or phonons, as the bare bands' conductivity masses, averaged over each edge's carriers at 300 K", "program": "The DFT code and BoltzTraP2 26.3.1", "known_error": "We have no test on magnets, whose masses depend strongly on the functional."}, "notes": ["A carrier's mass is the harmonic mean over directions.", "The distance to the next band is the least at one k-point, among the states within 0.1 eV of the edge.", "Spin–orbit coupling on its heavy atoms can change the masses markedly.", "The moments are held in their order, which a real crystal may have lost at 300 K. Another order, even of nearly the same energy, can halve or double a heavy mass.", "Values are capped at 50 mₑ. A heavier mass is only rough, and the interpolation's noise can make it far too light.", "Coordinates of k are in the reciprocal axes of the conventional cell.", "The remaining notes are on the crystal's structure and ground state.", "With spin–orbit coupling a gap in r²SCAN is usually too narrow, so it needn't be nearer the real one than the gap without.", "The magnetic orders were compared without spin–orbit coupling, which is strong on Pt, and can change which is lowest.", "r²SCAN can choose the wrong magnetic order, or give one to a crystal that really has none."], "caution": "Some of these results are doubtful; see the notes after them.", "values": {"electron_mass_mₑ": 0.92, "electron_masses_by_direction_mₑ": {"along [101]": 0.31, "along [10−1]": "over 50", "along b": "over 50"}, "electron_density_of_states_mass_mₑ": 9.0, "effective_density_of_conduction_states_at_300_K_per_cm3": 6.8e+20, "conduction_bottom_at": "near k = (0.28, 0.42, 0.23)", "distance_to_the_next_conduction_band_of_its_spin_eV": 0.52, "hole_mass_mₑ": 0.69, "hole_masses_by_direction_mₑ": {"along [101]": 0.23, "along [10−1]": "over 50", "along b": "over 50"}, "hole_density_of_states_mass_mₑ": 7.9, "effective_density_of_valence_states_at_300_K_per_cm3": 5.6e+20, "valence_top_at": "zone-boundary point k = (0.5, 0.5, 0)", "distance_to_the_next_valence_band_of_its_spin_eV": 0.64}, "structure": {"cell": {"a": 8.155, "b": 6.484, "c": 8.12, "beta": 112.82}, "sites": [["Zn", "4e", 0, 0.1015, 0.25], ["Pt", "4c", 0.25, 0.25, 0], ["F", "4e", 0, 0.7879, 0.25], ["F", "8f", 0.1172, 0.302, 0.1535], ["F", "8f", 0.1896, 0.0454, 0.4908]], "relaxed_in": "r²SCAN", "starting_structure": "a calculated one from the Alexandria database"}, "ground_state": {"method": "r²SCAN", "program": "dft", "energy_above_hull_meV_per_atom": 133, "magnetic_order": "antiferromagnetic"}, "notes_on_the_results": {"notes": ["The conduction band comes within 0.02 eV of its bottom at a point near k = (0.75, 0.37, −0.26) too.", "Electrons, whose edge lies at a point near k = (0.28, 0.42, 0.23): 0.31 mₑ along [101], 91 along [10−1] and 270 along b, with a harmonic mean of 0.92. Their band comes within 0.02 eV of that edge at a point near k = (0.75, 0.37, −0.26), where the gap counts as direct. Their density-of-states mass, with all bands and valleys, is 8.98 mₑ. At the edge's own wavevector, the next band of its spin lies 0.90 eV higher. Among the states within 0.1 eV of the edge, that vertical distance falls to about 0.52 eV.", "The valence band comes within 0.02 eV of its top at a point near k = (0.75, 0.37, −0.26) too.", "Holes, whose edge lies at the zone-boundary point k = (0.5, 0.5, 0): 0.23 mₑ along [101], 100 along [10−1] and 140 along b, with a harmonic mean of 0.69. Their band comes within 0.02 eV of that edge at a point near k = (0.75, 0.37, −0.26), where the gap counts as direct. Their density-of-states mass, with all bands and valleys, is 7.94 mₑ. At the edge's own wavevector, the next band of its spin lies 0.84 eV lower. Among the states within 0.1 eV of the edge, that vertical distance falls to about 0.64 eV.", "The gap of these bands, 1.38 eV, is well under HSE06's, 2.90, so a light band's mass is probably too light.", "The remaining notes are on the crystal's structure and ground state.", "Another structure of this formula, one built by analogy with a form of ZnNiF₅, in space group P-1, lies 34 meV per atom below the crystal.", "Without a U, the gap in r²SCAN of a compound with moments on an open d shell can be several times too narrow."]}, "run_times": {"this_property": ["r²SCAN single point with band energies, 6 runs (14 atoms, 192 k-points, spin-polarised): from 14 s (bands at 2 k-points) to 37 s (bands at 320 k-points) on 16 vCPUs (AMD EPYC), summing to 2.8 min.", "BoltzTraP2, band interpolation and Boltzmann transport (14 atoms, 4 bands, 670 irreducible k-points): 14 s on 4 vCPUs (AMD EPYC).", "Together these used 46 vCPU-minutes."]}}